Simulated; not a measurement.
{"formula": "C19H15N3OS", "space_group": "P2_1", "property": "relaxed structure and formation energy", "method": {"name": "r²SCAN+rVV10", "program": "dft", "known_error": "On molecular and organic crystals with hydrogen in our tests, none with a Hubbard U, it put 14 formation energies 0.1 eV per atom below their measured enthalpies, and made volumes 5% too small, on average. Its competing phases and elements may have used any of our builds. Put on one zero, their energies agreed within 0.13 meV per atom in nine of ten, but about one magnetic run in fifty ended in another state."}, "notes": ["The hull is built from a list of measured and predicted phases of these elements, in the same method. Most of those were relaxed by a learned potential and then loosely by DFT, which in a few left the potential's cell as it was.", "The formation energy leaves out zero-point energy, which matters with so much hydrogen.", "The cohesive energy is relative to free atoms, and not to free molecules.", "An organic compound can lie far above the hull and still keep, since its bonds change only over high barriers.", "The groups are judged by their atoms' distances, and leave out bonds to metals.", "A label such as C1 counts that element's sites, in the structure's order.", "The formation energy is relative to graphite, H₂ molecules, O₂ molecules, N₂ molecules and orthorhombic S₈.", "Our list of phases has no other structure of this formula, so none was compared.", "In a crystal of molecules, the gap in r²SCAN+rVV10 was typically 35 to 45% narrower than by G₀W₀ in our tests."], "values": {"formation_energy_eV_per_atom": 0.004, "energy_above_hull_meV_per_atom": 248, "cohesive_energy_eV_per_atom": 5.17, "band_gap_eV": 2.62, "gap_is_direct": true, "least_direct_gap_eV": 2.62, "density_g_per_cm3": 1.4, "volume_Å3_per_atom": 10.17, "magnetic_order": "none", "covalent_groups_of_non_metals_per_formula_unit": {"C19H15N3OS": 1}, "dimensions_of_bonding": 0, "is_polar": true, "nearest_neighbours_Å": {"C–H": 1.08, "C–N": 1.17, "C–O": 1.23, "C–C": 1.35, "C–S": 1.74}, "neighbours": {"C1, C2, C5, C7, C8, C9, C10, C14, C16, C18 and C19": "1 H at 1.08 to 1.09 Å and 2 C at 1.35 to 1.45 Å (C–C–C 120 to 131°)", "C3": "1 O at 1.23 Å and 2 C at 1.49 Å", "C4 and C11": "3 C at 1.40 to 1.49 Å", "C6": "2 C at 1.35 and 1.49 Å and 1 N at 1.42 Å", "C12": "2 N at 1.17 and 1.30 Å (174° apart)", "C13": "2 N at 1.31 and 1.34 Å (121° apart) and 1 S at 1.74 Å", "C15": "2 H at 1.09 Å (109° apart), 1 N at 1.47 Å and 1 C at 1.52 Å (N–C–C 106°)", "C17": "2 H at 1.09 Å (110° apart), 1 C at 1.52 Å and 1 S at 1.82 Å (C–C–S 105°)", "H1, H2, H3, H4, H5, H6, H7, H8, H9, H10, H11, H12, H13, H14 and H15": "1 C at 1.08 to 1.09 Å", "O": "1 C at 1.23 Å", "N1": "2 C at 1.30 and 1.31 Å (120° apart)", "N2": "3 C (1 at 1.34, 1 at 1.42 and 1 at 1.47 Å)", "N3": "1 C at 1.17 Å", "S": "2 C at 1.74 and 1.82 Å (91° apart)"}, "lowest_mixture_of_other_formulas": [{"formula": "C", "share_of_atoms": 0.474}, {"formula": "(NH4)2S", "space_group": "Fm-3m", "share_of_atoms": 0.282, "formation_energy_eV_per_atom": -0.377, "structure_is_from": "OQMD"}, {"formula": "NH3·H2O", "space_group": "Pbca", "share_of_atoms": 0.179, "formation_energy_eV_per_atom": -0.675}, {"formula": "CH4", "space_group": "I-43m", "share_of_atoms": 0.064, "formation_energy_eV_per_atom": -0.258, "structure_is_from": "the Materials Project"}], "energy_above_that_mixture_meV_per_atom": 248}, "structure": {"cell": {"a": 9.704, "b": 8.157, "c": 10.859, "beta": 112.69}, "sites": [["C", "2a", 0.0101, 0, 0.3683], ["C", "2a", 0.0366, 0.0551, 0.2583], ["C", "2a", 0.0302, 0.7444, 0.9414], ["C", "2a", 0.0456, 0.6864, 0.8176], ["C", "2a", 0.0972, 0.5762, 0.5959], ["C", "2a", 0.1158, 0.2314, 0.0434], ["C", "2a", 0.1146, 0.225, 0.9188], ["C", "2a", 0.1542, 0.7612, 0.7814], ["C", "2a", 0.1791, 0.7077, 0.6705], ["C", "2a", 0.2037, 0.1659, 0.7422], ["C", "2a", 0.2357, 0.2237, 0.8723], ["C", "2a", 0.2381, 0.5982, 0.3149], ["C", "2a", 0.2828, 0.346, 0.2509], ["C", "2a", 0.3133, 0.1591, 0.6901], ["C", "2a", 0.356, 0.0892, 0.1933], ["C", "2a", 0.3806, 0.2811, 0.9468], ["C", "2a", 0.4381, 0.0905, 0.3441], ["C", "2a", 0.4577, 0.2107, 0.7673], ["C", "2a", 0.4906, 0.2721, 0.8953], ["H", "2a", 0.0035, 0.2173, 0.8413], ["H", "2a", 0.0726, 0.8958, 0.4242], ["H", "2a", 0.1158, -0.0103, 0.2285], ["H", "2a", 0.1185, 0.5328, 0.5106], ["H", "2a", 0.091, 0.1258, 0.6826], ["H", "2a", 0.2169, 0.8631, 0.8405], ["H", "2a", 0.2613, 0.7683, 0.6413], ["H", "2a", 0.2962, 0.9748, 0.1579], ["H", "2a", 0.2859, 0.1142, 0.5893], ["H", "2a", 0.4061, 0.3367, 0.0437], ["H", "2a", 0.3795, 0.0195, 0.3939], ["H", "2a", 0.4337, 0.108, 0.1437], ["H", "2a", 0.3967, 0.812, 0.0457], ["H", "2a", 0.4558, 0.7064, 0.2727], ["H", "2a", 0.4476, 0.5467, 0.6249], ["O", "2a", 0.1382, 0.8022, 0.0327], ["N", "2a", 0.2034, 0.4812, 0.2266], ["N", "2a", 0.2475, 0.224, 0.161], ["N", "2a", 0.2601, 0.7121, 0.3857], ["S", "2a", 0.4417, 0.3048, 0.3931]], "relaxed_in": "r²SCAN+rVV10", "before_relaxation": {"source": "a measured one from the Crystallography Open Database", "space_group": "P2_1", "cell": {"a": 9.927, "b": 8.389, "c": 10.883, "beta": 112.66}, "sites": [["C", "2a", 0.0074, 0, 0.3668], ["C", "2a", 0.0313, 0.0583, 0.2574], ["C", "2a", 0.0331, 0.7487, 0.936], ["C", "2a", 0.0469, 0.6853, 0.8146], ["C", "2a", 0.0926, 0.5724, 0.5945], ["C", "2a", 0.1097, 0.2379, 0.0481], ["C", "2a", 0.1117, 0.2337, 0.9264], ["C", "2a", 0.1505, 0.7547, 0.7754], ["C", "2a", 0.1715, 0.6984, 0.6646], ["C", "2a", 0.215, 0.162, 0.764], ["C", "2a", 0.2333, 0.2383, 0.8828], ["C", "2a", 0.2429, 0.6009, 0.3146], ["C", "2a", 0.276, 0.3527, 0.2513], ["C", "2a", 0.329, 0.158, 0.7199], ["C", "2a", 0.3452, 0.1008, 0.1972], ["C", "2a", 0.3657, 0.3107, 0.9574], ["C", "2a", 0.43, 0.1069, 0.3442], ["C", "2a", 0.4614, 0.2303, 0.7945], ["C", "2a", 0.4797, 0.3067, 0.9132], ["H", "2a", 0.0201, 0.2267, 0.8578], ["H", "2a", 0.0593, 0.9121, 0.4134], ["H", "2a", 0.1016, 0.0104, 0.2326], ["H", "2a", 0.1072, 0.5355, 0.5199], ["H", "2a", 0.1264, 0.1136, 0.7141], ["H", "2a", 0.2063, 0.8395, 0.8238], ["H", "2a", 0.2399, 0.747, 0.6378], ["H", "2a", 0.2955, 0.9992, 0.1718], ["H", "2a", 0.3167, 0.1069, 0.6404], ["H", "2a", 0.378, 0.3618, 0.0368], ["H", "2a", 0.3826, 0.0434, 0.3905], ["H", "2a", 0.4097, 0.1144, 0.1499], ["H", "2a", 0.4317, 0.8551, 0.0369], ["H", "2a", 0.4623, 0.7277, 0.2351], ["H", "2a", 0.4719, 0.5665, 0.6336], ["O", "2a", 0.1363, 0.8071, 0.0249], ["N", "2a", 0.2006, 0.4834, 0.2268], ["N", "2a", 0.2396, 0.2309, 0.1658], ["N", "2a", 0.2699, 0.7107, 0.3818], ["S", "2a", 0.4348, 0.3144, 0.3904]]}}, "measured": ["Measured at 294 K: a = 9.927 Å, b = 8.389 Å, c = 10.883 Å and β = 112.66° (Dai et al., Acta Crystallographica E, 2007; COD 2216017). The relaxed volume is 5.2% smaller. In the measured cell, the relaxed fractional coordinates put the farthest atom 0.54 Å from its measured place."], "notes_on_the_results": {"notes": ["DFT reaches this structure both by itself and after a learned potential has taken the relaxation's first steps. No distortion of lower symmetry was looked for, except any that an order of spins or orbitals brings, so the crystal may be unstable against one.", "Its volume ends 5% smaller than in the measured structure from which it began. The calculation leaves out thermal and zero-point expansion.", "The strongest bonds, judged by their lengths, form separate C₁₉H₁₅ON₃S groups, and the shortest contact between those is H–O at 2.14 Å. Between atoms other than H it is N–S at 3.06 Å.", "No moments survive from a start with parallel spins.", "The band gap is direct, at the zone-boundary point k = (0.5, 0, 0). Here k is in the reciprocal axes of the conventional cell."]}, "run_times": {"relaxation_and_ground_state": ["The learned potential PET-MAD, first guess at the structure, which DFT may not use (78 atoms): 55 s on 4 vCPUs (Intel Xeon).", "r²SCAN+rVV10 single point, 2 runs (78 atoms, 18 k-points, spin-polarised): 35 to 53 s each on 16 vCPUs (Intel Xeon).", "r²SCAN+rVV10 relaxation, 5 runs (78 atoms): from 13 s (18 k-points, 2 steps) to 1.9 min (18 k-points, 16 steps) on 16 vCPUs, summing to 4.8 min.", "r²SCAN+rVV10 single point with band energies, 3 runs (78 atoms, 18 k-points): from 18 s (bands at 18 k-points) to 87 s (bands at 60 k-points) on 16 vCPUs, summing to 2.2 min.", "Together these used 2.3 vCPU-hours."]}}